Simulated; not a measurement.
{"title": "GaCH₃(g) → GaCH₃*, on InN(000-1)-2×2 with In adatoms", "sort": "adsorption of a growth species", "process": "epitaxy on InN from the vapour, or its doping, pretreatment or contamination", "equation": "GaCH₃(g) → GaCH₃*", "surface": "InN(000-1)-2×2 with In adatoms: the face that ends in N, with one adatom over a hollow and one rest atom in each 2×2 unit. It is clean. In the equation, * marks a group on the surface.", "molecules": ["monomethylgallium"], "series": [{"series": "adsorption of a growth species, as the crystal changes (reaction: GaCH₃(g) → GaCH₃*; face: (000-1)-2×2 with metal adatoms; cover: none)", "what_changes": "the crystal", "here": "InN"}, {"series": "adsorption of a growth species, as the face changes (reaction: GaCH₃(g) → GaCH₃*; crystal: InN; cover: none)", "what_changes": "the face", "here": "(000-1)-2×2 with metal adatoms"}, {"series": "adsorption of a growth species, as the reaction changes (crystal: InN; face: (000-1)-2×2 with metal adatoms; cover: none)", "what_changes": "the reaction", "here": "GaCH₃(g) → GaCH₃*"}], "method": {"slab": "The slab has 8 atomic layers, and was built at the bulk's r²SCAN+rVV10 lattice constants. Its lowest two layers are held, as is the underside's ending of H on three dangling bonds in four and NH₃ on the fourth. The top's reconstruction and cover were chosen, and weren't tested against others. For this record DFT relaxed all but the 45 held atoms of the slab's 120 (In₅₁N₅₁H₁₈), in a periodic cell of 12.25 by 12.25 Å at 120° (1.30 nm²) that is 27.5 Å high.", "dft": "Plane-wave PAW DFT in our DFT code, with a cutoff of 510 eV (around which the plane waves fade out), a 2×2 mesh of k-points shifted from Γ by 0.5 and 0.5 of a step, Gaussian smearing of 0.02 eV and a dipole correction. Each gas is one molecule in a box, at the same cutoff. Structures were converged on r²SCAN+rVV10's own forces, to 0.03 eV/Å unless a doubt says otherwise, by our optimiser, in which a learned potential only chooses the next point. Each energy is then a single point with a search for lower electronic states, magnetic ones included. The values in HSE06-D3(BJ), rev-vdW-DF2 and RPBE are such single points on r²SCAN+rVV10's structures, and not those methods' own minima or saddles. RPBE has no dispersion term, so can put a state that dispersion binds, as it does a large adsorbed molecule, far too high.", "search": "Where a state's sites or forms were searched, that was done with the potential PET-MAD (PET-MAD-S 1.6, learned from r²SCAN without spin), with D3(BJ) added. DFT relaxed the lowest few, and its lowest is given, passing over any that were seen to have split or swapped atoms. A lower form may exist."}, "known_errors": ["This sort of step hasn't been checked against measurements. Where 17 of our saddles' energies from the gas were set against experiments, mostly for small molecules on silicon and metals, r²SCAN+rVV10 was off by 0.38 eV on average (70% of their mean size), and too low in 16. On the same structures the error was 0.30 eV (55%) in rev-vdW-DF2, 0.28 eV (51%) in RPBE.", "On our structures, mostly of non-metals, VASP's single points repeated 133 of r²SCAN+rVV10's barriers to 0.008 eV on average (1% of their mean size), and 159 reaction energies to 0.012 eV (1%). A finer k-mesh moved such values by under 0.01 eV on average (under 1%), and by 0.17 eV at most.", "Energies are electronic ones, extrapolated to no smearing, with no zero-point, thermal or entropy terms and no spin–orbit coupling. They hold for this slab and coverage, and the slab's size wasn't varied for this case."], "doubts": ["Some of these results are doubtful; see the notes after them."], "values": [{"quantity": "adsorption energy", "definition": "The energy with the molecule in the lowest place that was found, less that of the surface and the molecule apart, so it's negative where it binds. No path from the gas was calculated.", "eV": {"r²SCAN+rVV10": -4.14, "HSE06-D3(BJ)": -4.33, "rev-vdW-DF2": -3.67, "RPBE": -3.14}, "agreement": "The slab's 3 methods with dispersion agree on the sign, and span 0.66 eV, or 16% of r²SCAN+rVV10's value. RPBE, without dispersion, has the same sign as r²SCAN+rVV10."}], "states": {"about": "All of these are r²SCAN+rVV10's, unless a key names another method. An atom's number is its place in the cell, and a bonded neighbour is any atom within about 1.3 times the sum of the covalent radii, which at a saddle can be a mere contact. A slab's gap and edges are those of the whole thin slab at its k-points, surface states and underside included, so they aren't the material's own. Those points omit Γ, so they can overstate even the slab's gap, and serve only to compare states. Where a molecule has no bound empty level, its LUMO is a state of its box. The dipole is the whole cell's, and is positive where its positive end is on top.", "each": [{"state": "the surface", "formula": "In₅₁N₅₁H₁₈", "forms_relaxed_by_dft": 1, "gap_eV": {"r²SCAN+rVV10": 0.56, "HSE06-D3(BJ)": 0.95}, "band_edges_from_the_vacuum_eV": {"r²SCAN+rVV10": {"highest_filled": -4.68, "lowest_empty": -4.12}, "HSE06-D3(BJ)": {"highest_filled": -4.73, "lowest_empty": -3.78}}, "dipole_e_Å": 0.0}, {"state": "GaCH₃ in the gas", "formula": "GaCH₃", "bonded_neighbours_Å": {"Ga1": "C2 2.02", "C2": "H5 1.10, H3 1.10, H4 1.10, Ga1 2.02"}, "bader_charges_e": {"Ga1": 0.51, "C2": -0.47}, "homo_lumo_gap_eV": {"r²SCAN+rVV10": 3.1, "HSE06-D3(BJ)": 3.63}}, {"state": "GaCH₃ on the surface", "formula": "GaIn₅₁CH₂₁N₅₁", "forms_relaxed_by_dft": 4, "bonded_neighbours_Å": {"Ga121": "C122 1.95, N8 2.00, N10 2.02, N11 2.22", "C122": "H125 1.09, H123 1.09, H124 1.09, Ga121 1.95"}, "bader_charges_e": {"Ga121": 1.49, "C122": -0.39}, "gap_eV": {"r²SCAN+rVV10": 0.23, "HSE06-D3(BJ)": 0.49}, "band_edges_from_the_vacuum_eV": {"r²SCAN+rVV10": {"highest_filled": -4.61, "lowest_empty": -4.38}, "HSE06-D3(BJ)": {"highest_filled": -4.66, "lowest_empty": -4.17}}, "dipole_e_Å": -0.19, "positions_Å": "N8 6.98 5.49 17.67; N10 4.38 7.06 17.83; N11 7.22 8.60 17.92; Ga121 6.13 6.89 18.83; C122 6.30 6.93 20.77; H123 5.78 6.08 21.21; H124 7.36 6.87 21.06; H125 5.87 7.85 21.17"}]}, "notes_on_the_results": {"doubts": ["With the molecule on it, the slab's own N10–In119 parted, so the adsorption energy includes that opening."]}, "run_times": ["relaxations with the learned potential PET-MAD and D3(BJ) (125 atoms): 230 s on 8 vCPUs (AMD EPYC).", "r²SCAN+rVV10 relaxation in our DFT code, with the learned potential PET-MAD choosing the steps, 5 runs (120 to 125 atoms): 114 to 197 s each on 16 vCPUs (AMD EPYC, Intel Xeon).", "r²SCAN+rVV10 single point in our DFT code, with a search for lower electronic states, 5 runs (120 to 125 atoms): 331 to 486 s each on 16 vCPUs (AMD EPYC, AMD EPYC 9755, Intel Xeon, Intel Xeon 6975P-C).", "rev-vdW-DF2 single point in our DFT code, with a search for lower electronic states, 2 runs (120 to 125 atoms): 313 to 319 s each on 16 vCPUs (AMD EPYC 9755, Intel Xeon 6975P-C).", "RPBE single point in our DFT code, with a search for lower electronic states, 2 runs (120 to 125 atoms): 148 to 412 s each on 16 vCPUs (AMD EPYC, Intel Xeon).", "HSE06-D3(BJ) single point in our DFT code, with a search for lower electronic states, 2 runs (120 to 125 atoms): 27 to 30 s each on one H100.", "r²SCAN+rVV10 relaxation of a molecule in our DFT code, with the learned potential PET-MAD choosing the steps (5 atoms): 16 s on 8 vCPUs (AMD EPYC).", "r²SCAN+rVV10 single point of a molecule in our DFT code, with a search for lower electronic states (5 atoms): 24 s on 8 vCPUs (AMD EPYC).", "rev-vdW-DF2 single point of a molecule in our DFT code, with a search for lower electronic states (5 atoms): 12 s on 8 vCPUs (AMD EPYC).", "RPBE single point of a molecule in our DFT code, with a search for lower electronic states (5 atoms): 10 s on 8 vCPUs (AMD EPYC).", "HSE06-D3(BJ) single point of a molecule in our DFT code, with a search for lower electronic states (5 atoms): 21 s on 8 vCPUs (AMD EPYC).", "ωB97M-V single point of a molecule in our DFT code, with a search for lower electronic states (5 atoms): 65 s on 8 vCPUs (AMD EPYC)."]}